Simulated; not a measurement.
{"formula": "LuScO2", "space_group": "R-3m", "property": "plasma frequency and Fermi velocity", "method": {"name": "r²SCAN", "program": "The DFT code and BoltzTraP2 26.3.1", "known_error": "In our tests on 28 metals, its plasma frequencies missed the measured ones by 13% in the median and were mostly too high, most of all in the magnets Fe and FeSn, at 1.7 and 2.6 times the measured."}, "notes": ["BoltzTraP2 interpolated the bands from 14928 irreducible k-points. The sums over the Fermi surface are at 300 K, without spin–orbit coupling. The plasma frequency is Drude's, unscreened. All electrons are taken to have one mean free path λ, which isn't calculated. Correlations that make electrons heavier are left out."], "caution": "The crystal's structure or ground state is in some doubt; see the notes after the results.", "structure": {"cell": {"a": 3.466, "c": 18.294}, "sites": [["Lu", "3a", 0, 0, 0], ["Sc", "3b", 0, 0, 0.5], ["O", "6c", 0, 0, 0.3894]], "relaxed_in": "r²SCAN", "starting_structure": "a calculated one from the Alexandria database"}, "values": {"plasma_frequency_eV": 1.51, "rms_fermi_velocity_1e5_m_per_s": 2.87, "resistivity_times_mean_free_path_1e-16_ohm_m2": 67.8, "lowest_plasma_frequency_eV": 0.62, "highest_plasma_frequency_eV": 1.8, "resistivity_times_mean_free_path_along_best_axis_1e-16_ohm_m2": 49.0, "resistivity_times_mean_free_path_along_worst_axis_1e-16_ohm_m2": 287}, "ground_state": {"method": "r²SCAN", "program": "dft", "energy_above_hull_meV_per_atom": 79, "magnetic_order": "none"}, "notes_on_the_results": {"notes": ["The plasma frequency is 1.80 eV in the ab plane and 0.62 along c, with a root mean square of 1.51. On their own k-mesh, these sums have 0.17 states per eV and atom at the Fermi level.", "The resistivity times λ is 49.0 × 10⁻¹⁶ Ω m² in the ab plane and 287 along c, with a harmonic mean of 67.8.", "The remaining notes are on the crystal's structure and ground state.", "The ground state's bands, in r²SCAN, touch or overlap only slightly, and that functional can close a real gap."]}, "run_times": {"this_property": ["r²SCAN single point with band energies, 8 runs (4 atoms, 864 k-points): from 8 s (bands at 320 k-points) to 15 s (bands at 826 k-points) on 4 vCPUs (AMD EPYC), summing to 88 s.", "r²SCAN single point with band energies, 12 runs (4 atoms, 864 k-points): from 5 s (bands at 1,240 k-points) to 16 s (bands at 2,132 k-points) on 16 vCPUs (AMD EPYC), summing to 2.3 min.", "BoltzTraP2, band interpolation and Boltzmann transport, 4 runs (4 atoms, 2 bands): from 3 s (132 irreducible k-points) to 38 s (2,480 irreducible k-points) on 4 vCPUs (AMD EPYC), summing to 51 s.", "BoltzTraP2, band interpolation and Boltzmann transport, 2 runs (4 atoms, 2 bands): 2.8 min (6,944 irreducible k-points) and 17 min (14,928 irreducible k-points) on 32 vCPUs (Intel Xeon).", "Together these used 11 vCPU-hours."]}}